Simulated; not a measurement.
{"formula": "Lu5Y3O12", "space_group": "I2_12_12_1", "property": "relaxed structure and formation energy", "method": {"name": "r²SCAN", "program": "dft", "known_error": "On oxides and halides in our tests, it missed measured formation enthalpies by 0.07 eV per atom and volumes by 1% on average. Its competing phases and elements may have used any of our builds. Put on one zero, their energies agreed within 0.13 meV per atom in nine of ten, but about one magnetic run in fifty ended in another state."}, "notes": ["A learned potential took the relaxation's first steps, and DFT finished it. No distortion of lower symmetry was looked for, except any that an order of spins or orbitals brings, so the crystal may be unstable against one.", "The hull is built from a list of measured and predicted phases of these elements, in the same method. Most of those were relaxed by a learned potential and then loosely by DFT, which in a few left the potential's cell as it was.", "In our tests the cohesive energies of 22 transition metals missed by 0.4 eV per atom on average, and a compound carries its elements' errors in proportion.", "A label such as Lu1 counts that element's sites, in the structure's order.", "The formation energy is relative to hcp Lu (ferromagnetic in r²SCAN, unlike the real metal; the moments lower that metal by about 25 meV per Lu atom), hcp Y (ferromagnetic in r²SCAN, unlike the real metal; the moments lower that metal by about 40 meV per Y atom) and O₂ molecules.", "Our list of phases has no other structure of this formula, so none was compared.", "The gap in r²SCAN is typically 20 to 30% too narrow, by our tests."], "values": {"formation_energy_eV_per_atom": -3.862, "energy_above_hull_meV_per_atom": 2, "cohesive_energy_eV_per_atom": 7.27, "band_gap_eV": 4.36, "gap_is_direct": true, "least_direct_gap_eV": 4.36, "density_g_per_cm3": 7.76, "volume_Å3_per_atom": 14.27, "magnetic_order": "none", "dimensions_of_bonding": 3, "is_polar": false, "nearest_neighbours_Å": {"Lu–O": 2.19, "Y–O": 2.23}, "neighbours": {"Lu1, Lu2, Lu3, Lu4 and Lu5": "6 O at 2.19 to 2.32 Å", "Y1 and Y2": "6 O at 2.23 to 2.33 Å", "O1 and O5": "2 Lu at 2.19 to 2.30 Å and 2 Y at 2.23 to 2.27 Å", "O2, O4 and O6": "3 Lu at 2.19 to 2.32 Å and 1 Y at 2.27 to 2.28 Å", "O3": "2 Lu at 2.20 and 2.22 Å and 2 Y at 2.28 and 2.33 Å"}, "shortest_distances_of_other_pairs_Å": {"Lu–Y": 3.45, "Lu–Lu": 3.48, "Y–Y": 3.48}, "lowest_mixture_of_other_formulas": [{"formula": "Lu2O3", "space_group": "Ia-3", "share_of_atoms": 0.625, "formation_energy_eV_per_atom": -3.86, "structure_is_from": "the Materials Project"}, {"formula": "Y2O3", "space_group": "Ia-3", "share_of_atoms": 0.375, "formation_energy_eV_per_atom": -3.871, "structure_is_from": "the Materials Project"}], "energy_above_that_mixture_meV_per_atom": 2}, "structure": {"cell": {"a": 10.451, "b": 10.452, "c": 10.448}, "sites": [["Lu", "4a", 0.2169, 0, 0.25], ["Lu", "4a", 0.7183, 0, 0.25], ["Lu", "4b", 0.25, 0.7181, 0], ["Lu", "4c", 0, 0.25, 0.2828], ["Lu", "4c", 0, 0.25, 0.7809], ["Y", "4b", 0.25, 0.2187, 0], ["Y", "8d", -0.0003, 0.4983, 0.501], ["O", "8d", 0.0966, 0.141, 0.1317], ["O", "8d", 0.1002, 0.3556, 0.6301], ["O", "8d", 0.1302, 0.0993, 0.8552], ["O", "8d", 0.1306, 0.4003, 0.357], ["O", "8d", 0.1412, 0.3717, 0.8986], ["O", "8d", 0.1436, 0.1307, 0.4006]], "relaxed_in": "r²SCAN", "before_relaxation": {"source": "a guess, made by putting other elements into another crystal's structure, and relaxing or resizing it with learned potentials", "space_group": "I2_12_12_1", "cell": {"a": 10.438, "b": 10.441, "c": 10.443}, "sites": [["Lu", "4a", 0.2172, 0, 0.25], ["Lu", "4a", 0.7186, 0, 0.25], ["Lu", "4b", 0.25, 0.7186, 0], ["Lu", "4c", 0, 0.25, 0.283], ["Lu", "4c", 0, 0.25, 0.7805], ["Y", "4b", 0.25, 0.2183, 0], ["Y", "8d", 0.0004, 0.4985, 0.5006], ["O", "8d", 0.0966, 0.1409, 0.1325], ["O", "8d", 0.1004, 0.3553, 0.6303], ["O", "8d", 0.13, 0.0994, 0.8551], ["O", "8d", 0.131, 0.3998, 0.3568], ["O", "8d", 0.1419, 0.3717, 0.8983], ["O", "8d", 0.1436, 0.1307, 0.4008]]}}, "notes_on_the_results": {"notes": ["Through their 6 O, Lu1 and Lu5 each share edges with 2 Lu and 4 Y, and corners with 4 Lu (Lu–O–Lu 127°) and 2 Y. Through their 6 O, Lu2 and Lu4 each share edges with 4 Lu and 2 Y, and corners with 2 Lu (Lu–O–Lu 127°) and 4 Y. Through its 6 O, Lu3 shares edges with 4 Lu and 2 Y, and corners with 4 Lu (Lu–O–Lu 127°) and 2 Y. Through its 6 O, Y1 shares edges with 4 Lu and 2 Y, and corners with 4 Lu and 2 Y (Y–O–Y 123°). Through its 6 O, Y2 shares edges with 5 Lu and 1 Y, and corners with 5 Lu and 1 Y (Y–O–Y 123°).", "The relaxed crystal is itself among the listed phases, one built by analogy with a form of Gd₅Y₃O₁₂.", "No moments survive from a start with parallel spins.", "The band gap is direct, at Γ."]}, "run_times": {"relaxation_and_ground_state": ["The learned potential PET-MAD, first guess at the structure, which DFT may not use (40 atoms): 11 s on 4 vCPUs (Intel Xeon).", "r²SCAN single point, 2 runs (40 atoms): 26 s (72 k-points) and 34 s (3×3×3 k-mesh, spin-polarised) on 16 vCPUs (AMD EPYC).", "r²SCAN relaxation (40 atoms, 3×3×3 k-mesh, 5 steps): 27 s on 16 vCPUs (AMD EPYC).", "r²SCAN single point with band energies, 3 runs (40 atoms, 3×3×3 k-mesh): from 23 s (bands at 11 k-points) to 54 s (bands at 38 k-points) on 16 vCPUs (AMD EPYC), summing to 1.8 min.", "Together these used 53 vCPU-minutes."]}}